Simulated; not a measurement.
{"formula": "CuAl", "space_group": "C2/m", "property": "orbital make-up of the electronic states", "method": {"name": "r²SCAN, with Löwdin's projections of the states", "program": "our DFT code", "known_error": "In our tests on 61 crystals, our DFT code and VASP agreed within 0.05 eV on a centre and 1 point on a share nine times in ten, but another choice of orbitals often changes a share by 10 to 60% of itself, and typically moves a centre by 0.1 eV, or by 0.3 for an early metal's d and 0.7 for a metal's p."}, "notes": ["Our DFT code projects the states on free atoms' orbitals, made orthogonal by Löwdin's method, and our own script averages over energy, so counts and shares are approximate.", "A shell's centre is the mean energy of the middle 80% of its filled states, over all its element's atoms, and its marks are the means around their 10% and 90% points. Its count includes its share of the bonds, so a formally empty shell has one too.", "Energies are from the Fermi level, and states are counted down to −12 eV, or −17 for Al 3p. A shell may have gaps between its marks, so its centre is a mean and needn't be a level. Weight in a distant band can pull a mark far out, and the centre too.", "Densities of states are of both spins, and are converged to about 5%, except beside narrow peaks and in dips. Those at the Fermi level are averaged over about 0.1 eV, so beside a steep edge they take in its tail.", "The rest of the states lies in shells that aren't named, such as most elements' outer s, or in no orbital, as between the atoms. Most metals' empty p shells aren't projected on, so their neighbours' counts and shares take in part of that weight."], "structure": {"cell": {"a": 11.996, "b": 4.06, "c": 6.862, "beta": 124.99}, "sites": [["Cu", "2a", 0, 0, 0], ["Cu", "4i", 0.1085, 0, 0.4454], ["Cu", "4i", 0.2578, 0, 0.2753], ["Al", "2d", 0, 0.5, 0.5], ["Al", "4i", 0.1557, 0, 0.8499], ["Al", "4i", 0.3771, 0, 0.7584]], "relaxed_in": "r²SCAN", "starting_structure": "a measured one from the Crystallography Open Database"}, "values": {"filled_shells": {"Cu 3d": {"electrons_per_atom": 9.7, "centre_eV": -4.23, "lower_mark_eV": -5.4, "upper_mark_eV": -3.1}, "Al 3p": {"electrons_per_atom": 2.5, "centre_eV": -4.15, "lower_mark_eV": -8.4, "upper_mark_eV": -0.9}}, "states_at_the_fermi_level_per_eV_per_atom": 0.19, "mean_states_per_eV_per_atom_in_ranges_from_the_fermi_level": {"−1.5 to 0 eV": 0.25, "−0.3 to 0 eV": 0.2, "0 to 0.3 eV": 0.21, "0 to 1.5 eV": 0.22}, "shares_at_the_fermi_level_percent": {"Al 3p": 58, "Cu 3d": 15, "the rest": 27}, "states_at_the_fermi_level_per_eV_per_atom_of_its_element": {"Cu 3d": 0.059, "Al 3p": 0.22}}, "ground_state": {"method": "r²SCAN", "program": "our DFT code", "energy_above_hull_meV_per_atom": 0, "magnetic_order": "none"}, "notes_on_the_results": {"notes": ["Within 1.5 eV of the Fermi level the density of states, per eV and atom and averaged over about 0.1 eV, is highest (0.35) at the lower end of that range. Within 1.5 eV of the Fermi level it is lowest (0.18) at +0.65 eV."]}, "run_times": {"this_property": ["Our DFT code, r²SCAN single point with density of states (10 atoms, 10×10×10 k-mesh, 19×19×19 k-mesh for the density of states): 2.1 min on 16 vCPUs (AMD EPYC)."]}}